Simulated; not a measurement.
{"formula": "TmCd", "space_group": "Pm-3m", "property": "relaxed structure and ground state", "method": {"name": "PBE+D3", "program": "our DFT code", "in_general": "The crystal is relaxed with density functional theory in our DFT code, a plane-wave PAW code, using PBE+D3, with spin. That is PBE, a GGA functional, with the D3(BJ) correction for dispersion forces. DFT starts from a learned potential's guess (PET-MAD or PET-OMat) where that lies near the starting structure, and from the starting structure too where the guess goes far. A few collinear magnetic orders are tried wherever a moment survives, and the relaxation keeps the starting symmetry unless such an order lowers it. All this is at 0 K, for perfectly ordered crystals, without zero-point energy, spin–orbit coupling or a Hubbard U.", "caveats": ["Holding 4f in the core can leave false steps in formation energy against La and Lu, which keep it in the valence. We haven't measured them in PBE+D3. A frozen 4f shell overstates the lanthanides' contraction. In our r²SCAN tests against measured cells, insulators' volumes were typically 2% too large with Pr or Nd and 1 to 2% too small with Dy to Tm, against 0.5% too large with Y, La or Lu.", "Our PAW files hold the 4f electrons of Tm in the core, as those of a trivalent ion, so its 4f moments and levels are left out unless a method treats that shell by name."]}, "notes": ["Tm is calculated as trivalent, with its 4f electrons held in the core, so their moment and levels are left out. Its PAW file is pslibrary's, regenerated by Quantum ESPRESSO 7.5's atomic code with an added f projector that was set by agreement with VASP.", "Holding 4f in the core can leave false steps in formation energy against La and Lu, which keep it in the valence. We haven't measured them in PBE+D3. A frozen 4f shell overstates the lanthanides' contraction. In our r²SCAN tests against measured cells, insulators' volumes were typically 2% too large with Pr or Nd and 1 to 2% too small with Dy to Tm, against 0.5% too large with Y, La or Lu."], "structure": {"cell": {"a": 3.646}, "sites": [["Tm", "1a", 0, 0, 0], ["Cd", "1b", 0.5, 0.5, 0.5]], "relaxed_in": "PBE+D3", "starting_structure": "a measured one from the Crystallography Open Database", "before_relaxation": {"space_group": "Pm-3m", "cell": {"a": 3.645}, "sites": [["Tm", "1a", 0, 0, 0], ["Cd", "1b", 0.5, 0.5, 0.5]]}}, "values": {"volume_Å3_per_atom": 24.24, "density_g_per_cm3": 9.64, "formation_energy_eV_per_atom": -0.328, "band_gap_eV": 0.0, "magnetic_order_without_4f_moments": "none"}, "measured": ["Measured at an unlisted temperature: a = 3.645 Å (Dopovidi Akademii Nauk Ukrains'koi RSR, page 1025, 1966; COD 1524774). The relaxed volume is 0.1% larger."], "notes_on_the_results": {"notes": ["Relaxed TmCd: space group Pm-3m, 2 atoms in the primitive cell, 24.24 Å³ per atom, 9.64 g/cm³", "Neighbours: Tm has 8 Cd at 3.16 Å and 6 Tm at 3.65 Å. Cd has 8 Tm at 3.16 Å and 6 Cd at 3.65 Å.", "Formation energy: −0.328 eV per atom, from hcp Tm (space group P6_3/mmc) and hcp Cd (space group P6_3/mmc).", "Magnetism: no moments. No lower state came from starting with parallel or opposed spins. Tm's 4f moment is left out, since its 4f electrons are held in the core.", "Band gap (PBE+D3): none, so it is a metal. The density of states at the Fermi level, averaged over about 0.1 eV, is 0.88 per eV per atom."]}, "run_times": {"this_calculation": ["The learned potential PET-OMat, first guess at the structure, which DFT may not use (2 atoms): 10 s on 4 vCPUs (Intel Xeon).", "Our DFT code, PBE+D3 single point, 11 runs: from 1 s (2 atoms, 1,024 k-points, light settings) to 9 s (4 atoms, 512 k-points, spin-polarised, light settings) on 4 vCPUs, summing to 47 s.", "Our DFT code, PBE+D3 relaxation, 2 runs (2 atoms): 5 s (2,048 k-points, 7 steps) and 5 s (4,394 k-points, 4 steps) on 4 vCPUs (AMD EPYC).", "Our DFT code, PBE+D3 single point with band energies (2 atoms, 11×11×11 k-mesh, bands at 176 k-points): 3 s on 4 vCPUs (Intel Xeon).", "s-dftd3, D3 dispersion energies at several volumes (2 atoms): 2 s on 4 vCPUs (Intel Xeon).", "Together these used 4.8 vCPU-minutes."]}}